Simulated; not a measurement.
{"formula": "YZr4Zn5", "space_group": "P4/mmm", "property": "electric field gradients and quadrupole couplings", "method": {"name": "r²SCAN", "program": "dft", "known_error": "In our tests on 74 crystals, 83 quadrupole couplings of various elements lay typically 10% from the measured ones, and within 25% four times in five, though small ones can be far off."}, "notes": ["The gradients are for atoms at rest. Vzz is the tensor's principal value of largest size. A coupling is the size of eQVzz/h, for the isotope's tabulated quadrupole moment Q (Stone, IAEA, INDC(NDS)-0833, 2021). A site's number counts its element's sites in the structure's order."], "caution": "Some of these results are doubtful; see the notes after them.", "structure": {"cell": {"a": 3.369, "c": 16.828}, "sites": [["Y", "1a", 0, 0, 0], ["Zr", "2g", 0, 0, 0.2078], ["Zr", "2g", 0, 0, 0.4026], ["Zn", "1d", 0.5, 0.5, 0.5], ["Zn", "2h", 0.5, 0.5, 0.1137], ["Zn", "2h", 0.5, 0.5, 0.3054]], "relaxed_in": "r²SCAN", "starting_structure": "a calculated one from the Alexandria database"}, "values": {"sites": {"Y": {"Vzz_1e21_V_per_m2": -5.33, "asymmetry": 0.0}, "Zr1": {"Vzz_1e21_V_per_m2": 2.44, "asymmetry": 0.0, "isotope": "91Zr", "quadrupole_coupling_size_MHz": 10.4, "highest_NQR_line_MHz": 3.12}, "Zr2": {"Vzz_1e21_V_per_m2": -0.41, "asymmetry": 0.0, "isotope": "91Zr", "quadrupole_coupling_size_MHz": 1.77, "highest_NQR_line_MHz": 0.53}, "Zn1": {"Vzz_1e21_V_per_m2": -0.11, "asymmetry": 0.0, "Vzz_axis": "along c", "isotope": "67Zn", "quadrupole_coupling_size_MHz": 0.339, "highest_NQR_line_MHz": 0.102}, "Zn2": {"Vzz_1e21_V_per_m2": 0.28, "asymmetry": 0.0, "Vzz_axis": "along c", "isotope": "67Zn", "quadrupole_coupling_size_MHz": 0.824, "highest_NQR_line_MHz": 0.247}, "Zn3": {"Vzz_1e21_V_per_m2": -0.08, "asymmetry": 0.0, "Vzz_axis": "along c (towards a neighbouring Zn)", "isotope": "67Zn", "quadrupole_coupling_size_MHz": 0.229, "highest_NQR_line_MHz": 0.069}}}, "ground_state": {"method": "r²SCAN", "program": "dft", "energy_above_hull_meV_per_atom": 16, "magnetic_order": "none"}, "notes_on_the_results": {"notes": ["At Y, Zr1 and Zr2, a coarser mesh of k-points may change the gradient by up to a quarter, or by 0.04 × 10²¹ V/m² where it is small."]}, "run_times": {"this_property": ["r²SCAN single point with electric field gradients (10 atoms, 2,166 k-points): 21 s on 16 vCPUs (AMD EPYC).", "r²SCAN single point with electric field gradients (10 atoms, 968 k-points): 39 s on 4 vCPUs (AMD EPYC).", "Together these used 8.2 vCPU-minutes."]}}